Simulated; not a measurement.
{"formula": "Ti12TaSn3", "space_group": "Pmmm", "property": "orbital make-up of the electronic states", "method": {"name": "r²SCAN, with Löwdin's projections of the states", "program": "our DFT code", "known_error": "In our tests on 61 crystals, our DFT code and VASP agreed within 0.05 eV on a centre and 1 point on a share nine times in ten, but another choice of orbitals often changes a share by 10 to 60% of itself, and typically moves a centre by 0.1 eV, or by 0.3 for an early metal's d and 0.7 for a metal's p."}, "notes": ["Our DFT code projects the states on free atoms' orbitals, made orthogonal by Löwdin's method, and our own script averages over energy, so counts and shares are approximate.", "A shell's centre is the mean energy of the middle 80% of its filled states, over all its element's atoms, and its marks are the means around their 10% and 90% points. Its count includes its share of the bonds, so a formally empty shell has one too.", "Energies are from the Fermi level, and states are counted down to −17 eV. A shell may have gaps between its marks, so its centre is a mean and needn't be a level. Weight in a distant band can pull a mark far out, and the centre too.", "Densities of states are of both spins, and are converged to about 5%, except beside narrow peaks and in dips. Those at the Fermi level are averaged over about 0.1 eV, so beside a steep edge they take in its tail.", "The rest of the states lies in shells that aren't named, such as most elements' outer s, or in no orbital, as between the atoms. Most metals' empty p shells aren't projected on, so their neighbours' counts and shares take in part of that weight.", "These states are calculated without spin–orbit coupling, which would split Sn 5p and Ta 5d.", "The remaining notes are on the crystal's structure and ground state.", "r²SCAN can give a metal moments that are too large, or that the real one lacks, and can choose the wrong order."], "caution": "The crystal's structure or ground state is in some doubt; see the notes after the results.", "structure": {"cell": {"a": 5.243, "b": 5.276, "c": 10.396}, "sites": [["Ti", "2i", 0.2542, 0, 0], ["Ti", "2j", 0.2514, 0, 0.5], ["Ti", "2r", 0, 0.5, 0.1247], ["Ti", "2r", 0, 0.5, 0.3797], ["Ti", "4v", 0.5, 0.2505, 0.2409], ["Ta", "1f", 0.5, 0.5, 0], ["Sn", "1h", 0.5, 0.5, 0.5], ["Sn", "2q", 0, 0, 0.2517]], "relaxed_in": "r²SCAN", "starting_structure": "a calculated one from the Alexandria database"}, "values": {"filled_shells": {"Ti 3d": {"electrons_per_atom": 2.9, "centre_eV": -1.2, "lower_mark_eV": -3.1, "upper_mark_eV": -0.2}, "Ta 5d": {"electrons_per_atom": 4.2, "centre_eV": -1.41, "lower_mark_eV": -2.6, "upper_mark_eV": -0.4}, "Sn 5s": {"electrons_per_atom": 1.4, "centre_eV": -8.27, "lower_mark_eV": -8.9, "upper_mark_eV": -5.8}, "Sn 5p": {"electrons_per_atom": 3.4, "centre_eV": -3.01, "lower_mark_eV": -4.6, "upper_mark_eV": -1.2}}, "states_at_the_fermi_level_per_eV_per_atom": 0.98, "mean_states_per_eV_per_atom_in_ranges_from_the_fermi_level": {"−1.5 to 0 eV": 1.27, "−0.3 to 0 eV": 1.21, "0 to 0.3 eV": 0.9, "0 to 1.5 eV": 0.99}, "shares_at_the_fermi_level_percent": {"Ti 3d": 83, "Ta 5d": 4, "Sn 5p": 3, "the rest": 10}, "states_at_the_fermi_level_per_eV_per_atom_of_its_element": {"Ti 3d": 1.08, "Ta 5d": 0.6, "Sn 5s": 0.016, "Sn 5p": 0.17}}, "ground_state": {"method": "r²SCAN", "program": "our DFT code", "energy_above_hull_meV_per_atom": 24, "magnetic_order": "ferrimagnetic", "kind_of_order_is_decided_in_this_method": false}, "notes_on_the_results": {"notes": ["Within 1.5 eV of the Fermi level the density of states, per eV and atom and averaged over about 0.1 eV, is highest (1.44) at −0.60 eV. Within 1.5 eV of the Fermi level it is lowest (0.80) at the upper end of that range.", "The remaining notes are on the crystal's structure and ground state.", "The magnetic order is undecided, since the lowest states are too close to rank with confidence."]}, "run_times": {"this_property": ["Our DFT code, r²SCAN single point with density of states (16 atoms, 196 k-points, 1,183-point k-mesh for the density of states, spin-polarised): 1.8 min on 16 vCPUs (AMD EPYC)."]}}